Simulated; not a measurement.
{"material": "Ni₃Ge on ZnO(000-1)", "family": "contacts to zinc oxide and gallium oxide", "design": {"semiconductor": "ZnO", "face": "(000-1)", "contact": "Ni3Ge"}, "name": "Ni₃Ge on ZnO(000-1)", "semiconductor": "ZnO", "semiconductor_face": "(000-1)", "contact": "Ni3Ge", "contact_structure": "Cu₃Au type", "contact_space_group": "Pm-3m", "spin": "none, so any magnetic order is left out", "terminating_element": null, "segregated_element": null, "method": "Periodic cells of alternating semiconductor and contact, each with two interfaces and its own orientation of the contact, which takes the strain. The learned potential PET-MAD chose each cell's endings and arrangement. Our DFT code then relaxed all but the semiconductor's middle in r²SCAN (PAW, 480 eV). A barrier joins r²SCAN's Fermi level to the bulk's HSE06 band edges through the electrostatic potential in that middle, with spin–orbit coupling in the valence edge. It is the named face's, and the interface energy is the mean of that face's and the opposite one's. The interface energy is against the bulk semiconductor and the strained contact, whose strain energy is the learned potential's, at the chemical potentials given, which are in the middle of any range that is left free, and against the pure element for any added atoms. That with no reservoir has each cell at the potentials that favour it least, of those that the two crystals allow. A relaxation has settled once its forces are under 0.12 eV/Å and the next step promises under 0.03 eV, or once they are under 0.35 eV/Å and two steps have gained under 0.03 eV.", "check_against_measurements": {"summary": "This method failed its comparison with measurements on such contacts. Against published electron barriers of 28 contacts on ZnO and β-Ga₂O₃, it was 0.57 eV off (root mean square), and 0.28 eV too low on average. The difference between two contacts was 0.75 eV off, which is worse than the 0.25 eV of predicting none, as it makes barriers vary with the metal far more than measured ones do. Compounds and interface energies are unchecked. That comparison came before the search was made to favour stoichiometric faces, and a rerun of most of its cases was still worse than predicting none. The calculated gaps of ZnO and β-Ga₂O₃ are only 2.50 and 4.19 eV, against a measured 3.35 (as quoted in Allen's thesis, University of Canterbury, 2008) and 4.88 (as quoted by Mock et al., Physical Review B 96, 245205, 2017), so hole barriers are probably too low. So these values are this method's, and aren't known to be a real contact's.", "properties": {}}, "notes": ["with one cell, the barrier is that of the arrangement found, and another search could give a different one", "on this polar face the barrier is rough, as the potential's slope in the semiconductor's middle is followed in a straight line to the face", "every interface is clean and at 0 K; the search lets the outer 3 to 4 Å of each crystal mix, which for a reactive metal can take up most or all of the contact, as that may be only 11 Å thick", "the search is short and can miss the lowest arrangement, and the barriers have no image lowering or band bending", "the k-mesh is shifted to leave out the zone's centre, so states at a band's very edge aren't sampled; a negative barrier means that the Fermi level lies in the band, and its size is rough", "VASP supplied the band edges' small steps from the k-mesh to the true extrema, and the spin–orbit shift", "in choosing the cells, any more or less O than a stoichiometric face has was priced at whichever end of the semiconductor's range of chemical potentials favours it least", "the search could add or remove outer atoms, so the element that meets the contact needn't be the one that usually ends this face"], "caution": "Some of these results are doubtful; see the notes after them.", "electron_barrier_eV": -0.08, "hole_barrier_eV": 2.58, "hse06_band_gap_eV": 2.5, "interface_energy_J_per_m2": 1.61, "interface_energy_with_no_reservoir_J_per_m2": 1.79, "values_are": "means over the cells", "cells_without_a_result": 0, "barrier_standard_error_eV": 0.27, "barrier_standard_error_is": "from the 0.27 eV by which such a contact's cells usually scatter", "chemical_potentials_against_the_elements_eV": {"Zn": -1.64, "O": -1.64, "Ni": -0.16, "Ge": -0.49}, "cells": [{"contact_face": "(111)", "contact_strains_percent": [-1.0, -1.0], "area_angstrom2": 63.6, "formula": "Ge22Ni57O63Zn63", "electron_barrier_eV": -0.08, "hole_barrier_eV": 2.58, "interface_energy_J_per_m2": 1.61, "rough_electron_barrier_at_the_opposite_face_eV": 0.59, "k_mesh": [4, 4, 1], "largest_force_eV_per_angstrom": 0.081, "relaxation_settled": true, "thickest_mixed_layer_angstrom": 0.0, "contact_atoms": 79, "contact_atoms_over_3.6_angstrom_from_the_semiconductors": 60, "structure_from_the_learned_potential": {"lattice_angstrom": [[6.478, 5.61, 0.0], [-8.097, 2.805, 0.0], [-4.135, -2.757, 38.018]], "species": ["Ge", "Ni", "Ni", "Ge", "Ni", "Ge", "Ni", "Ni", "Ni", "Ni", "Ni", "Ni", "Ni", "Ni", "Ni", "Ge", "Ge", "Ge", "Ni", "Ni", "Ni", "Ni", "Ni", "Ge", "Zn", "Zn", "Zn", "Zn", "Zn", "O", "O", "O", "O", "O", "O", "Zn", "O", "Zn", "Zn", "Zn", "Zn", "Zn", "Zn", "Zn", "O", "O", "O", "O", "O", "O", "O", "Zn", "Zn", "Zn", "Zn", "Zn", "Zn", "Zn", "Zn", "O", "O", "O", "O", "O", "O", "O", "Zn", "Zn", "Zn", "Zn", "Zn", "Zn", "Zn", "O", "O", "O", "O", "O", "O", "O", "Zn", "Zn", "Zn", "Zn", "Zn", "Zn", "Zn", "O", "O", "O", "O", "O", "O", "O", "Zn", "Zn", "Zn", "Zn", "Zn", "Zn", "Zn", "O", "O", "O", "O", "O", "O", "O", "Zn", "Zn", "Zn", "Zn", "Zn", "Zn", "Zn", "O", "O", "O", "O", "O", "O", "O", "Zn", "Zn", "Zn", "Zn", "Zn", "Zn", "Zn", "O", "O", "O", "O", "O", "O", "O", "Zn", "Zn", "Zn", "Zn", "Zn", "Zn", "Zn", "O", "O", "O", "O", "O", "O", "O", "Ni", "Ni", "Ni", "Ge", "Ni", "Ge", "Ge", "Ni", "Ni", "Ni", "Ni", "Ni", "Ge", "Ni", "Ni", "Ni", "Ni", "Ge", "Ge", "Ge", "Ge", "Ge", "Ni", "Ni", "Ni", "Ni", "Ni", "Ni", "Ni", "Ni", "Ni", "Ge", "Ge", "Ge", "Ni", "Ni", "Ni", "Ni", "Ni", "Ni", "Ni", "Ni", "Ni", "Ge", "Ge", "Ge", "Ni", "Ni", "Ni", "Ni", "Ni", "Ni", "Ni", "Ni", "Ni"], "cartesian_positions_angstrom": [[0.21, 1.847, -15.401], [-0.63, 6.099, -15.249], [-2.266, 7.891, -15.301], [1.804, 6.561, -15.192], [0.17, 8.422, -15.237], [-3.067, 5.584, -15.184], [3.404, 4.658, -15.249], [0.998, 4.254, -15.3], [-1.397, 3.714, -15.201], [-5.5, 5.141, -15.278], [4.274, 6.982, -15.175], [-3.858, 3.257, -15.206], [0.405, 7.142, -13.089], [-2.026, 6.559, -13.11], [-1.366, 8.94, -13.271], [-5.29, 3.768, -13.216], [4.408, 5.41, -13.21], [-0.324, 4.863, -13.249], [2.02, 5.128, -13.13], [1.096, 2.833, -13.308], [-4.514, 5.979, -13.142], [-2.754, 4.21, -13.102], [2.888, 7.441, -13.074], [-1.274, 2.37, -13.076], [1.656, 2.844, -10.87], [0.038, 5.662, -10.743], [-3.231, 5.62, -10.927], [-1.588, 8.384, -10.834], [-4.859, 2.747, -10.791], [-1.613, 0.914, -10.116], [-1.624, 6.534, -10.118], [-6.464, 3.76, -10.159], [1.63, 6.551, -10.023], [3.26, 3.767, -10.145], [0.01, 3.765, -10.13], [3.198, 5.646, -10.806], [-3.297, 3.778, -10.091], [-1.669, 2.83, -10.539], [-1.625, 6.548, -8.132], [-6.476, 3.751, -8.171], [3.246, 3.744, -8.162], [1.625, 6.553, -8.048], [0.021, 3.752, -8.125], [-3.267, 3.769, -8.099], [3.249, 5.602, -7.496], [-1.622, 2.81, -7.551], [-1.604, 8.421, -7.522], [-0.009, 5.612, -7.501], [-4.873, 2.825, -7.495], [-3.242, 5.63, -7.502], [1.629, 2.809, -7.529], [-1.615, 0.912, -8.12], [-4.862, 2.814, -5.513], [-3.24, 5.618, -5.521], [-1.618, 2.806, -5.55], [-0.008, 5.61, -5.516], [0.006, 0.006, -5.535], [1.62, 2.807, -5.542], [3.244, 5.607, -5.513], [-6.479, 3.75, -4.907], [3.234, 3.738, -4.905], [-3.232, 3.744, -4.913], [-1.621, 6.555, -4.907], [-1.615, 0.942, -4.914], [-0.001, 3.738, -4.915], [1.618, 6.547, -4.91], [-6.478, 3.74, -2.929], [3.239, 3.74, -2.929], [-3.239, 3.74, -2.929], [-1.619, 6.545, -2.929], [-1.619, 0.935, -2.929], [0.0, 3.74, -2.929], [1.619, 6.545, -2.929], [-4.858, 2.805, -2.296], [-3.239, 5.61, -2.296], [-1.619, 2.805, -2.296], [0.0, 5.61, -2.296], [0.0, 0.0, -2.296], [1.619, 2.805, -2.296], [3.239, 5.61, -2.296], [-4.858, 2.805, -0.316], [-3.239, 5.61, -0.316], [-1.619, 2.805, -0.316], [0.0, 5.61, -0.316], [0.0, 0.0, -0.316], [1.619, 2.805, -0.316], [3.239, 5.61, -0.316], [-6.478, 3.74, 0.316], [3.239, 3.74, 0.316], [-3.239, 3.74, 0.316], [-1.619, 6.545, 0.316], [-1.619, 0.935, 0.316], [0.0, 3.74, 0.316], [1.619, 6.545, 0.316], [-6.478, 3.74, 2.296], [3.239, 3.74, 2.296], [-3.239, 3.74, 2.296], [-1.619, 6.545, 2.296], [-1.619, 0.935, 2.296], [0.0, 3.74, 2.296], [1.619, 6.545, 2.296], [-4.858, 2.805, 2.929], [-3.239, 5.61, 2.929], [-1.619, 2.805, 2.929], [0.0, 5.61, 2.929], [0.0, 0.0, 2.929], [1.619, 2.805, 2.929], [3.239, 5.61, 2.929], [-4.861, 2.788, 4.9], [-3.236, 5.609, 4.898], [-1.608, 2.793, 4.893], [-0.0, 5.604, 4.886], [-0.014, -0.01, 4.895], [1.614, 2.811, 4.901], [3.238, 5.618, 4.892], [-6.487, 3.735, 5.509], [3.241, 3.749, 5.529], [-3.232, 3.73, 5.513], [-1.608, 6.537, 5.557], [-1.622, 0.932, 5.571], [-0.008, 3.749, 5.566], [1.612, 6.525, 5.568], [-3.207, 3.716, 7.465], [-6.504, 3.721, 7.463], [3.241, 3.781, 7.487], [-1.577, 6.526, 7.514], [-0.033, 3.77, 7.528], [1.605, 6.484, 7.53], [-1.629, 0.928, 7.537], [-4.855, 2.783, 8.04], [1.608, 2.807, 8.048], [-3.235, 5.606, 8.066], [-1.625, 8.388, 8.164], [-1.612, 2.798, 8.205], [3.235, 5.622, 8.24], [-0.001, 5.605, 8.332], [-4.809, 2.816, 9.962], [1.623, 2.759, 9.977], [-3.302, 5.585, 9.996], [-1.614, 8.36, 10.126], [-1.624, 2.763, 10.187], [3.271, 5.628, 10.239], [-0.011, 5.607, 10.336], [-6.437, 3.689, 10.552], [3.177, 3.722, 10.619], [-3.231, 3.756, 10.639], [-1.566, 0.917, 10.847], [0.04, 3.678, 10.866], [-1.73, 6.487, 10.889], [1.642, 6.625, 10.921], [-6.272, 3.731, 12.481], [-3.611, 4.012, 12.526], [3.026, 3.352, 12.526], [0.475, 2.919, 12.611], [-0.753, 0.746, 12.627], [-2.696, 6.635, 12.627], [-4.628, 1.885, 12.668], [-0.98, 3.304, 14.396], [2.219, 6.132, 14.49], [-1.773, 7.525, 14.516], [1.45, 3.826, 14.493], [-2.564, 5.179, 14.475], [-5.031, 4.706, 14.469], [-5.881, 2.355, 14.559], [3.872, 4.302, 14.581], [-3.392, 2.844, 14.613], [0.624, 1.413, 14.589], [-0.185, 5.633, 14.597], [-1.861, 0.993, 14.63], [2.519, 4.71, 16.603], [-2.341, 3.786, 16.605], [-7.203, 2.855, 16.637], [-3.955, 5.635, 16.567], [1.71, 2.384, 16.581], [-4.791, 3.316, 16.612], [-0.74, 1.93, 16.598], [-3.173, 1.436, 16.64], [4.955, 5.185, 16.619], [0.89, 6.582, 16.611], [-1.535, 6.123, 16.596], [0.079, 4.238, 16.578], [-4.51, 1.924, 18.67], [-2.875, 6.579, 18.657], [0.354, 2.843, 18.658], [3.592, 5.655, 18.659], [1.161, 5.182, 18.644], [2.785, 3.315, 18.632], [-1.256, 4.715, 18.661], [-3.687, 4.261, 18.648], [-2.067, 2.386, 18.668], [-6.123, 3.786, 18.668], [-0.457, 0.506, 18.662], [-0.451, 7.052, 18.674], [-5.044, 4.719, 20.691], [-1.806, 0.981, 20.694], [-0.186, 5.65, 20.731], [-3.435, 2.866, 20.698], [-5.866, 2.385, 20.746], [2.231, 6.132, 20.693], [-1.795, 7.514, 20.728], [3.877, 4.237, 20.673], [-2.607, 5.184, 20.731], [1.415, 3.78, 20.69], [-1.004, 3.326, 20.746], [0.604, 1.44, 20.703]]}, "structure_relaxed_in_r2scan": {"lattice_angstrom": [[6.478, 5.61, 0.0], [-8.097, 2.805, 0.0], [-4.144, -2.758, 38.032]], "species": ["Ge", "Ni", "Ni", "Ge", "Ni", "Ge", "Ni", "Ni", "Ni", "Ni", "Ni", "Ni", "Ni", "Ni", "Ni", "Ge", "Ge", "Ge", "Ni", "Ni", "Ni", "Ni", "Ni", "Ge", "Zn", "Zn", "Zn", "Zn", "Zn", "O", "O", "O", "O", "O", "O", "Zn", "O", "Zn", "Zn", "Zn", "Zn", "Zn", "Zn", "Zn", "O", "O", "O", "O", "O", "O", "O", "Zn", "Zn", "Zn", "Zn", "Zn", "Zn", "Zn", "Zn", "O", "O", "O", "O", "O", "O", "O", "Zn", "Zn", "Zn", "Zn", "Zn", "Zn", "Zn", "O", "O", "O", "O", "O", "O", "O", "Zn", "Zn", "Zn", "Zn", "Zn", "Zn", "Zn", "O", "O", "O", "O", "O", "O", "O", "Zn", "Zn", "Zn", "Zn", "Zn", "Zn", "Zn", "O", "O", "O", "O", "O", "O", "O", "Zn", "Zn", "Zn", "Zn", "Zn", "Zn", "Zn", "O", "O", "O", "O", "O", "O", "O", "Zn", "Zn", "Zn", "Zn", "Zn", "Zn", "Zn", "O", "O", "O", "O", "O", "O", "O", "Zn", "Zn", "Zn", "Zn", "Zn", "Zn", "Zn", "O", "O", "O", "O", "O", "O", "O", "Ni", "Ni", "Ni", "Ge", "Ni", "Ge", "Ge", "Ni", "Ni", "Ni", "Ni", "Ni", "Ge", "Ni", "Ni", "Ni", "Ni", "Ge", "Ge", "Ge", "Ge", "Ge", "Ni", "Ni", "Ni", "Ni", "Ni", "Ni", "Ni", "Ni", "Ni", "Ge", "Ge", "Ge", "Ni", "Ni", "Ni", "Ni", "Ni", "Ni", "Ni", "Ni", "Ni", "Ge", "Ge", "Ge", "Ni", "Ni", "Ni", "Ni", "Ni", "Ni", "Ni", "Ni", "Ni"], "cartesian_positions_angstrom": [[0.21, 1.85, -15.4], [-0.621, 6.117, -15.264], [-2.256, 7.911, -15.302], [1.814, 6.562, -15.169], [0.179, 8.417, -15.251], [-3.055, 5.584, -15.199], [3.399, 4.655, -15.261], [1.004, 4.249, -15.291], [-1.404, 3.724, -15.226], [-5.493, 5.146, -15.303], [4.262, 6.994, -15.177], [-3.847, 3.254, -15.22], [0.425, 7.13, -13.074], [-2.028, 6.553, -13.138], [-1.336, 8.932, -13.261], [-5.269, 3.754, -13.246], [4.411, 5.406, -13.234], [-0.315, 4.862, -13.273], [2.03, 5.125, -13.115], [1.129, 2.809, -13.313], [-4.493, 5.965, -13.176], [-2.734, 4.206, -13.12], [2.901, 7.436, -13.037], [-1.256, 2.37, -13.061], [1.636, 2.831, -10.863], [0.04, 5.659, -10.759], [-3.235, 5.609, -10.973], [-1.603, 8.389, -10.833], [-4.855, 2.724, -10.815], [-1.622, 0.91, -10.113], [-1.624, 6.532, -10.127], [-6.462, 3.744, -10.163], [1.618, 6.542, -9.996], [3.248, 3.769, -10.166], [-0.004, 3.76, -10.131], [3.181, 5.662, -10.826], [-3.318, 3.774, -10.077], [-1.696, 2.834, -10.602], [-1.63, 6.545, -8.158], [-6.473, 3.746, -8.188], [3.245, 3.744, -8.198], [1.62, 6.55, -8.046], [0.01, 3.748, -8.148], [-3.27, 3.768, -8.115], [3.247, 5.595, -7.486], [-1.628, 2.806, -7.536], [-1.606, 8.418, -7.517], [-0.02, 5.605, -7.489], [-4.876, 2.823, -7.476], [-3.247, 5.633, -7.495], [1.627, 2.809, -7.529], [-1.62, 0.913, -8.139], [-4.863, 2.816, -5.513], [-3.242, 5.619, -5.532], [-1.619, 2.805, -5.555], [-0.01, 5.608, -5.522], [0.005, 0.006, -5.547], [1.62, 2.807, -5.556], [3.244, 5.603, -5.52], [-6.484, 3.75, -4.896], [3.232, 3.736, -4.895], [-3.231, 3.744, -4.902], [-1.623, 6.555, -4.897], [-1.616, 0.94, -4.904], [-0.001, 3.734, -4.905], [1.618, 6.545, -4.9], [-6.478, 3.74, -2.929], [3.239, 3.74, -2.929], [-3.239, 3.74, -2.929], [-1.619, 6.545, -2.929], [-1.619, 0.935, -2.929], [0.0, 3.74, -2.929], [1.619, 6.545, -2.929], [-4.858, 2.805, -2.296], [-3.239, 5.61, -2.296], [-1.619, 2.805, -2.296], [0.0, 5.61, -2.296], [0.0, 0.0, -2.296], [1.619, 2.805, -2.296], [3.239, 5.61, -2.296], [-4.858, 2.805, -0.316], [-3.239, 5.61, -0.316], [-1.619, 2.805, -0.316], [0.0, 5.61, -0.316], [0.0, 0.0, -0.316], [1.619, 2.805, -0.316], [3.239, 5.61, -0.316], [-6.478, 3.74, 0.316], [3.239, 3.74, 0.316], [-3.239, 3.74, 0.316], [-1.619, 6.545, 0.316], [-1.619, 0.935, 0.316], [0.0, 3.74, 0.316], [1.619, 6.545, 0.316], [-6.478, 3.74, 2.296], [3.239, 3.74, 2.296], [-3.239, 3.74, 2.296], [-1.619, 6.545, 2.296], [-1.619, 0.935, 2.296], [0.0, 3.74, 2.296], [1.619, 6.545, 2.296], [-4.858, 2.805, 2.929], [-3.239, 5.61, 2.929], [-1.619, 2.805, 2.929], [0.0, 5.61, 2.929], [0.0, 0.0, 2.929], [1.619, 2.805, 2.929], [3.239, 5.61, 2.929], [-4.861, 2.788, 4.911], [-3.236, 5.608, 4.909], [-1.609, 2.793, 4.901], [0.0, 5.604, 4.893], [-0.014, -0.01, 4.904], [1.614, 2.812, 4.912], [3.239, 5.618, 4.901], [-6.487, 3.734, 5.5], [3.241, 3.75, 5.522], [-3.232, 3.729, 5.507], [-1.607, 6.537, 5.547], [-1.623, 0.931, 5.563], [-0.01, 3.748, 5.557], [1.612, 6.523, 5.558], [-3.204, 3.714, 7.475], [-6.505, 3.719, 7.469], [3.24, 3.785, 7.496], [-1.576, 6.523, 7.52], [-0.034, 3.771, 7.534], [1.605, 6.482, 7.535], [-1.629, 0.928, 7.547], [-4.855, 2.782, 8.019], [1.607, 2.805, 8.031], [-3.237, 5.605, 8.048], [-1.627, 8.386, 8.149], [-1.61, 2.795, 8.198], [3.235, 5.623, 8.229], [-0.001, 5.603, 8.322], [-4.816, 2.812, 9.952], [1.617, 2.759, 9.969], [-3.301, 5.59, 9.99], [-1.61, 8.357, 10.127], [-1.63, 2.764, 10.204], [3.264, 5.629, 10.254], [-0.009, 5.605, 10.344], [-6.439, 3.692, 10.53], [3.174, 3.724, 10.591], [-3.24, 3.758, 10.607], [-1.565, 0.911, 10.827], [0.04, 3.671, 10.849], [-1.729, 6.486, 10.854], [1.638, 6.631, 10.89], [-6.288, 3.719, 12.495], [-3.574, 4.014, 12.532], [3.005, 3.41, 12.532], [0.479, 2.923, 12.605], [-0.733, 0.694, 12.624], [-2.696, 6.623, 12.62], [-4.64, 1.901, 12.655], [-0.969, 3.305, 14.414], [2.218, 6.148, 14.486], [-1.788, 7.521, 14.536], [1.444, 3.817, 14.505], [-2.562, 5.194, 14.494], [-5.021, 4.714, 14.427], [-5.874, 2.358, 14.574], [3.878, 4.298, 14.591], [-3.399, 2.839, 14.615], [0.624, 1.43, 14.587], [-0.181, 5.636, 14.609], [-1.862, 0.998, 14.611], [2.518, 4.716, 16.58], [-2.34, 3.791, 16.58], [-7.202, 2.86, 16.616], [-3.95, 5.636, 16.583], [1.716, 2.386, 16.589], [-4.785, 3.316, 16.622], [-0.738, 1.927, 16.607], [-3.168, 1.437, 16.643], [4.954, 5.184, 16.629], [0.894, 6.584, 16.627], [-1.532, 6.123, 16.61], [0.087, 4.235, 16.595], [-4.507, 1.93, 18.678], [-2.879, 6.581, 18.667], [0.354, 2.837, 18.665], [3.585, 5.656, 18.659], [1.16, 5.187, 18.652], [2.78, 3.322, 18.633], [-1.258, 4.716, 18.663], [-3.687, 4.259, 18.658], [-2.068, 2.398, 18.668], [-6.127, 3.787, 18.665], [-0.456, 0.505, 18.664], [-0.456, 7.06, 18.67], [-5.046, 4.722, 20.674], [-1.806, 0.981, 20.678], [-0.186, 5.654, 20.722], [-3.424, 2.864, 20.722], [-5.861, 2.385, 20.74], [2.236, 6.13, 20.704], [-1.79, 7.514, 20.734], [3.874, 4.236, 20.681], [-2.604, 5.177, 20.745], [1.415, 3.784, 20.701], [-1.002, 3.329, 20.756], [0.608, 1.436, 20.72]]}}], "notes_on_the_results": {"notes": ["at electron barriers under 0.37 eV the Fermi level is inside r²SCAN's own conduction band, whose electrons may hold the barrier up", "the search could add or remove atoms at the chemical potentials given, as if from a reservoir, and the interface energy includes what that gained; had the two crystals been their only source, with pure elements left over, the same cells would give 1.79 J/m², or less if those elements reacted in turn"]}, "run_times": ["structure search with the learned potential PET-MAD (205 atoms): 877 s on 16 vCPUs (AMD EPYC).", "r²SCAN relaxation in our DFT code (205 atoms): 291 s on 16 vCPUs (AMD EPYC).", "r²SCAN single point in our DFT code (205 atoms): 508 s on 60 vCPUs (AMD EPYC)."]}